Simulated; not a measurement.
{"formula": "CsTcF5", "space_group": "Pmc2_1", "property": "relaxed structure and formation energy", "method": {"name": "r²SCAN", "program": "dft", "known_error": "On oxides and halides in our tests, it missed measured formation enthalpies by 0.07 eV per atom and volumes by 1% on average. Its competing phases and elements may have used any of our builds. Put on one zero, their energies agreed within 0.13 meV per atom in nine of ten, but about one magnetic run in fifty ended in another state."}, "notes": ["A learned potential took the relaxation's first steps, and DFT finished it. No distortion of lower symmetry was looked for, except any that an order of spins or orbitals brings, so the crystal may be unstable against one.", "The hull is built from a list of measured and predicted phases of these elements, in the same method. Most of those were relaxed by a learned potential and then loosely by DFT, which in a few left the potential's cell as it was.", "In our tests the cohesive energies of 22 transition metals missed by 0.4 eV per atom on average, and a compound carries its elements' errors in proportion.", "The density takes Tc's mass number as 98.", "A label such as Cs1 counts that element's sites, in the structure's order.", "The formation energy is relative to bcc Cs, hcp Tc and F₂ molecules.", "Technetium has no stable isotope, so this crystal is radioactive.", "r²SCAN can choose the wrong magnetic order, or give one to a crystal that really has none."], "caution": "Some of these results are doubtful; see the notes after them.", "values": {"formation_energy_eV_per_atom": -2.732, "energy_above_hull_meV_per_atom": 0, "cohesive_energy_eV_per_atom": 4.35, "band_gap_eV": 2.61, "gap_is_direct": true, "least_direct_gap_eV": 2.61, "density_g_per_cm3": 4.16, "volume_Å3_per_atom": 18.57, "magnetic_order": "antiferromagnetic", "kind_of_order_is_decided_in_this_method": true, "net_moment_μB_per_formula_unit": 0.0, "dimensions_of_bonding": 3, "is_polar": true, "nearest_neighbours_Å": {"Tc–F": 1.88, "Cs–F": 2.99}, "neighbours": {"Cs1": "12 F at 3.00 to 3.50 Å [2 more F at 3.85 Å]", "Cs2": "13 F at 2.99 to 3.84 Å [1 more F at 4.08 Å]", "Tc1 and Tc2": "6 F at 1.88 to 2.04 Å [TcF₆ octahedron]", "F1 and F3": "1 Tc at 1.92 Å and 3 Cs (1 at 2.99 to 3.00 and 2 at 3.48 to 3.50 Å)", "F2 and F5": "1 Tc at 1.88 to 1.93 Å and 3 Cs (2 at 3.08 to 3.26 and 1 at 3.48 to 3.84 Å)", "F4": "1 Tc at 1.91 Å and 2 Cs at 3.11 Å", "F6": "2 Tc at 2.04 Å (147° apart) and 1 Cs at 3.41 Å", "F7": "1 Tc at 1.89 Å and 3 Cs (1 at 3.16, 1 at 3.19 and 1 at 3.34 Å)"}, "shortest_distances_of_other_pairs_Å": {"Tc–Tc": 3.9}, "lowest_mixture_of_other_formulas": [{"formula": "Cs2TcF6", "space_group": "P-3m1", "share_of_atoms": 0.643, "formation_energy_eV_per_atom": -2.886, "structure_is_from": "the Materials Project"}, {"formula": "TcF4", "space_group": "Fdd2", "share_of_atoms": 0.357, "formation_energy_eV_per_atom": -2.376, "structure_is_from": "our own calculations"}], "energy_above_that_mixture_meV_per_atom": -29}, "structure": {"cell": {"a": 5.689, "b": 8.308, "c": 11.002}, "sites": [["Cs", "2a", 0, 0.1076, 0], ["Cs", "2b", 0.5, 0.3367, 0.334], ["Tc", "2a", 0, 0.432, 0.615], ["Tc", "2b", 0.5, 0.1473, 0.7285], ["F", "2a", 0, 0.2531, 0.5052], ["F", "2a", 0, 0.394, 0.2307], ["F", "2b", 0.5, 0.1271, 0.5549], ["F", "2b", 0.5, 0.1802, 0.9006], ["F", "4c", 0.2382, 0.4627, 0.0263], ["F", "4c", 0.2506, 0.3225, 0.7188], ["F", "4c", 0.2616, 0.0108, 0.2429]], "relaxed_in": "r²SCAN", "before_relaxation": {"source": "a guess, made by putting other elements into another crystal's structure, and relaxing or resizing it with learned potentials", "space_group": "Pmc2_1", "cell": {"a": 5.773, "b": 8.295, "c": 11.068}, "sites": [["Cs", "2a", 0, 0.1069, 0], ["Cs", "2b", 0.5, 0.3392, 0.3434], ["Tc", "2a", 0, 0.4226, 0.6093], ["Tc", "2b", 0.5, 0.1368, 0.7197], ["F", "2a", 0, 0.2685, 0.4801], ["F", "2a", 0, 0.4251, 0.2381], ["F", "2b", 0.5, 0.0862, 0.5505], ["F", "2b", 0.5, 0.1968, 0.8848], ["F", "4c", 0.2349, 0.4558, 0.0298], ["F", "4c", 0.2494, 0.294, 0.6856], ["F", "4c", 0.2642, 0.0221, 0.2473]]}}, "notes_on_the_results": {"notes": ["The crystal's relaxation moved far from the starting structure.", "Through its 6 F, each Tc shares corners with 2 Tc (Tc–F–Tc 147°). That count leaves out Cs.", "Learned potentials relaxed some other structures of this formula and put them higher, and DFT didn't calculate them, so one may still be lower.", "The band gap is direct, at the zone-boundary point k = (0, 0.5, 0). The conduction bands are as low at the zone-boundary point k = (0, 0, 0.5), to within 0.01 eV. Here k is in the reciprocal axes of the conventional cell.", "Without a U, the gap in r²SCAN of a compound with moments on an open d shell can be several times too narrow."]}, "run_times": {"relaxation_and_ground_state": ["The learned potential PET-MAD, first guess at the structure, which DFT may not use (28 atoms): 13 s on 4 vCPUs (AMD EPYC).", "r²SCAN single point, 5 runs (28 atoms): from 26 s (24 k-points, light settings) to 64 s (16 k-points, spin-polarised) on 4 vCPUs (Intel Xeon), summing to 3.5 min.", "r²SCAN single point, 16 runs (spin-polarised): from 10 s to 44 s (both of those: 56 atoms, 12 k-points, light settings) on 16 vCPUs, summing to 6.5 min.", "r²SCAN relaxation, 3 runs (28 atoms, spin-polarised): from 26 s (16 k-points, 8 steps) to 77 s (24 k-points, 7 steps) on 16 vCPUs, summing to 2.4 min.", "r²SCAN single point with band energies, 2 runs (28 atoms, 90 k-points, spin-polarised): 62 s (bands at 57 k-points) and 68 s (bands at 32 k-points) on 16 vCPUs.", "Together these used 3.2 vCPU-hours."]}}